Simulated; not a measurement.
{"formula": "Ba3CoRu2O9", "space_group": "Cmcm", "property": "Raman spectrum", "method": {"name": "harmonic modes at Γ, from force constants by displacements in r²SCAN+U", "program": "The DFT code, with our own scripts for the modes and their symmetries", "known_error": "In our tests on 11 magnets with a gap, ten of them with a U, half of 62 measured Raman lines were met within 1.2%, and nine in ten within 3.8%."}, "notes": ["Only a few kinds of bond are examined in naming a mode's motion, so it may also stretch others.", "Scattering by magnons is left out.", "The remaining notes are on the crystal's structure and ground state.", "The crystal's structure is within 0.1 Å of space group P6_3/mmc.", "r²SCAN+U can choose the wrong magnetic order, or give one to a crystal that really has none.", "With a U, an order of the d orbitals can distort a crystal far more than it really does."], "caution": "The crystal's structure or ground state is in some doubt; see the notes after the results.", "structure": {"cell": {"a": 5.778, "b": 9.979, "c": 14.2}, "sites": [["Ba", "4c", 0, 0.0026, 0.25], ["Ba", "8f", 0, 0.3352, 0.0892], ["Co", "4a", 0, 0, 0], ["Ru", "8f", 0, 0.331, 0.6543], ["O", "4c", 0, 0.5184, 0.25], ["O", "8f", 0, 0.1671, 0.5855], ["O", "8g", 0.2266, 0.7435, 0.25], ["O", "16h", 0.2409, 0.4113, 0.5824]], "relaxed_in": "r²SCAN+U (U = 2.3 eV on Co)", "starting_structure": "a calculated one from the Materials Project"}, "values": {"lines_allowed_by_symmetry": 42, "strongest_line_cm-1": null, "strongest_line_percent_of_area": null, "strongest_line_efficiency_1e-9_per_cm_per_sr": null, "total_efficiency_1e-9_per_cm_per_sr": null, "lines": [{"frequency_cm-1": 58, "symmetry": "Ag", "kinetic_energy_and_motion": "Ba 65%, Ru 21%"}, {"frequency_cm-1": 60, "symmetry": "B1g", "kinetic_energy_and_motion": "Ba 65%, Ru 21%"}, {"frequency_cm-1": 75, "symmetry": "B3g", "kinetic_energy_and_motion": "Ba 53%, O 31%, Ru 16%"}, {"frequency_cm-1": 81, "symmetry": "B2g", "kinetic_energy_and_motion": "O 41%, Ba 40%, Ru 19%"}, {"frequency_cm-1": 88, "symmetry": "B3g", "kinetic_energy_and_motion": "Ba 88%"}, {"frequency_cm-1": 95, "symmetry": "Ag", "kinetic_energy_and_motion": "Ba 98%"}, {"frequency_cm-1": 101, "symmetry": "B3g", "kinetic_energy_and_motion": "Ba 96%"}, {"frequency_cm-1": 108, "symmetry": "B1g", "kinetic_energy_and_motion": "O 96%"}, {"frequency_cm-1": 113, "symmetry": "B1g", "kinetic_energy_and_motion": "Ba 95%"}, {"frequency_cm-1": 113, "symmetry": "Ag", "kinetic_energy_and_motion": "Ba 99%"}, {"frequency_cm-1": 118, "symmetry": "B2g", "kinetic_energy_and_motion": "Ba 58%, O 36%"}, {"frequency_cm-1": 123, "symmetry": "B3g", "kinetic_energy_and_motion": "Ba 56%, O 34%"}, {"frequency_cm-1": 137, "symmetry": "B1g", "kinetic_energy_and_motion": "O 38%, Ba 33%, Ru 29%"}, {"frequency_cm-1": 137, "symmetry": "Ag", "kinetic_energy_and_motion": "O 38%, Ba 34%, Ru 28%"}, {"frequency_cm-1": 148, "symmetry": "B3g", "kinetic_energy_and_motion": "Ru 69%, O 26%"}, {"frequency_cm-1": 166, "symmetry": "B2g", "kinetic_energy_and_motion": "O 96%"}, {"frequency_cm-1": 175, "symmetry": "Ag", "kinetic_energy_and_motion": "O 86%"}, {"frequency_cm-1": 180, "symmetry": "B1g", "kinetic_energy_and_motion": "O 89%"}, {"frequency_cm-1": 237, "symmetry": "Ag", "kinetic_energy_and_motion": "Ru 75%, O 24%"}, {"frequency_cm-1": 248, "symmetry": "B2g", "kinetic_energy_and_motion": "Ru 60%, O 39%"}, {"frequency_cm-1": 252, "symmetry": "B1g", "kinetic_energy_and_motion": "O 100%"}, {"frequency_cm-1": 253, "symmetry": "B3g", "kinetic_energy_and_motion": "Ru 56%, O 44%"}, {"frequency_cm-1": 323, "symmetry": "B2g", "kinetic_energy_and_motion": "O 97%"}, {"frequency_cm-1": 326, "symmetry": "B1g", "kinetic_energy_and_motion": "O 98%"}, {"frequency_cm-1": 343, "symmetry": "Ag", "kinetic_energy_and_motion": "O 99%"}, {"frequency_cm-1": 344, "symmetry": "B3g", "kinetic_energy_and_motion": "O 94%"}, {"frequency_cm-1": 364, "symmetry": "B3g", "kinetic_energy_and_motion": "O 93%"}, {"frequency_cm-1": 370, "symmetry": "Ag", "kinetic_energy_and_motion": "O 92%"}, {"frequency_cm-1": 386, "symmetry": "B1g", "kinetic_energy_and_motion": "O 88%"}, {"frequency_cm-1": 386, "symmetry": "Ag", "kinetic_energy_and_motion": "O 88%"}, {"frequency_cm-1": 414, "symmetry": "B2g", "kinetic_energy_and_motion": "O 99%; stretches Ru–O"}, {"frequency_cm-1": 415, "symmetry": "B3g", "kinetic_energy_and_motion": "O 99%; stretches Ru–O"}, {"frequency_cm-1": 497, "symmetry": "Ag", "kinetic_energy_and_motion": "O 87%; stretches Ru–O"}, {"frequency_cm-1": 499, "symmetry": "B1g", "kinetic_energy_and_motion": "O 87%; stretches Ru–O"}, {"frequency_cm-1": 561, "symmetry": "B2g", "kinetic_energy_and_motion": "O 92%; stretches Ru–O"}, {"frequency_cm-1": 563, "symmetry": "B3g", "kinetic_energy_and_motion": "O 90%; stretches Ru–O"}, {"frequency_cm-1": 568, "symmetry": "B3g", "kinetic_energy_and_motion": "O 87%; stretches Ru–O"}, {"frequency_cm-1": 571, "symmetry": "B1g", "kinetic_energy_and_motion": "O 87%; stretches Ru–O"}, {"frequency_cm-1": 575, "symmetry": "Ag", "kinetic_energy_and_motion": "O 86%; stretches Ru–O"}, {"frequency_cm-1": 584, "symmetry": "Ag", "kinetic_energy_and_motion": "O 90%; stretches Ru–O"}, {"frequency_cm-1": 733, "symmetry": "B3g", "kinetic_energy_and_motion": "O 93%; stretches Ru–O"}, {"frequency_cm-1": 736, "symmetry": "Ag", "kinetic_energy_and_motion": "O 95%; stretches Ru–O"}], "optical_modes_by_where_symmetry_allows_them": {"Raman": "13Ag + 10B1g + 7B2g + 12B3g", "infrared": "13B1u + 14B2u + 10B3u", "neither Raman nor infrared": "8Au"}}, "ground_state": {"method": "r²SCAN+U", "program": "dft", "energy_above_hull_meV_per_atom": 0, "magnetic_order": "antiferromagnetic"}, "notes_on_the_results": {"notes": ["The lines' areas aren't calculated. The DFT code gives a magnet's only in a GGA, and in PBEsol without a U this one has no gap, or almost none.", "A separate calculation of its harmonic spectrum, by frozen waves, found no imaginary mode at its own wavevectors.", "The remaining notes are on the crystal's structure and ground state.", "The crystal's relaxation began in space group P6_3/mmc with 30 atoms in the primitive cell, and didn't keep that symmetry.", "The crystal has moments on Ru, which has no U, and in our tests on such compounds the gap in r²SCAN+U was typically a third of HSE06's.", "The ground state leaves out spin–orbit coupling, which is strong on Ru, and can change or remove the moments, and with them the order and any gap."]}, "run_times": {"this_property": ["r²SCAN+U finite-difference Γ-point phonons with their ground state (60 atoms, 36 k-points, spin-polarised): 2.1 h on 16 vCPUs (Intel Xeon).", "PBEsol single point (60 atoms, 12 k-points, spin-polarised): 17 s on 16 vCPUs (Intel Xeon).", "Together these used 33 vCPU-hours."]}}